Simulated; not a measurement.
{"formula": "LaMgCuGe2", "space_group": "I-4m2", "property": "Bader charges", "method": {"name": "r²SCAN, with Bader's analysis of the density", "program": "our DFT code", "known_error": "In our tests on over 100 crystals, our DFT code's and VASP's mean charges of an element differed by 0.01 e in the median, and by about 0.3 e at most, in perchlorates, where our DFT code's match a calculation with all the electrons."}, "notes": ["A Bader charge is not an oxidation state: in a salt it's usually smaller, and in an alloy it also counts how the atoms share the space.", "Our own script averages the atoms' charges, and gives any maximum of the density on a bond between two like atoms of a non-metal or metalloid to those atoms.", "Electrons between the atoms, as in an electride, count as an atom's unless the density has a maximum there."], "values": {"mean_charges_e": {"La": 1.48, "Mg": 1.56, "Cu": -0.32, "Ge": -1.36}, "mean_basin_volumes_Å3": {"La": 23.1, "Mg": 6.1, "Cu": 17.7, "Ge": 26.7}}, "structure": {"cell": {"a": 4.282, "c": 10.928}, "sites": [["La", "2a", 0, 0, 0], ["Mg", "2c", 0, 0.5, 0.25], ["Cu", "2d", 0, 0.5, 0.75], ["Ge", "4e", 0, 0, 0.3847]], "relaxed_in": "r²SCAN", "starting_structure": "a calculated one from the Open Quantum Materials Database"}, "ground_state": {"method": "r²SCAN", "program": "our DFT code", "energy_above_hull_meV_per_atom": 54, "magnetic_order": "none"}, "run_times": {"this_property": ["Our DFT code, r²SCAN single point with Bader charges (5 atoms, 864 k-points): 16 s on 4 vCPUs (Intel Xeon)."]}}